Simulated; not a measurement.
{"formula": "Sc5Ge2Se2", "space_group": "Cmce", "property": "magnetic ground state among collinear orders", "method": {"name": "r²SCAN", "program": "dft", "known_error": "On metals with no moment on V to Ni or in an f shell in our tests, it told rightly whether a magnet has a net moment or is an antiferromagnet in 4 of 7, gave moments to 7 of 18 that have no magnetic order, and made weak magnets' moments several times too large. Its competing phases and elements may have used any of our builds. Put on one zero, their energies agreed within 0.13 meV per atom in nine of ten, but about one magnetic run in fifty ended in another state."}, "notes": ["The moments are spins alone, and a site's is that within a sphere whose radius is about 0.4 of its atom's shortest bond.", "A label such as Sc1 counts that element's sites, in the structure's order."], "caution": "Some of these results are doubtful; see the notes after them.", "values": {"magnetic_order": "ferromagnetic", "kind_of_order_is_decided_in_this_method": true, "net_moment_μB_per_formula_unit": 2.37, "magnetisation_T": 0.16, "site_moments_μB": {"Sc1": 0.34, "Sc2": 0.26, "Ge": -0.04}, "spin_polarisation_at_fermi_level_percent": -24, "list_of_orders": [{"order": "parallel spins", "energy_meV_per_magnetic_atom": 0}, {"order": "spins opposed in half of the Sc1–Sc2 pairs at 3.25 Å and all of the Sc1–Sc1 pairs at 5.11 Å (0.2 μB on only 4/5 of the Sc)", "energy_meV_per_magnetic_atom": 6.1}, {"order": "spins opposed in none of the Sc1–Sc2 pairs at 3.25 Å and half of the Sc1–Sc1 pairs at 5.11 Å (0.2 μB on only 3/5 of the Sc)", "energy_meV_per_magnetic_atom": 9.6}]}, "structure": {"cell": {"a": 13.629, "b": 7.232, "c": 7.224}, "sites": [["Sc", "4a", 0, 0, 0], ["Sc", "16g", 0.133, 0.1638, 0.3361], ["Ge", "8f", 0, 0.1367, 0.6354], ["Se", "8d", 0.2027, 0, 0]], "relaxed_in": "r²SCAN", "starting_structure": "a calculated one from the Alexandria database"}, "ground_state": {"method": "r²SCAN", "program": "dft", "energy_above_hull_meV_per_atom": 75}, "notes_on_the_results": {"notes": ["By their coarse meshes of k-points, the list's energies can be several meV off.", "The polarisation is averaged over about 0.1 eV, and is negative since it favours the minority spin.", "The pairs that Se bridges at over 140° are Sc–Se–Sc at 5.27 to 5.41 Å (141 to 143°). DFT often gives a metal weak moments that the real one lacks, so this one's may not be real.", "This is the lowest state found from 13 collinear starts. The list's distances and energies, per Sc, are from rougher runs with fewer k-points, on the structure relaxed from parallel spins. With the two compared states relaxed and with the full k-points, the best other state lies 6.2 meV per Sc higher. The list leaves out further states, from +10.9 up."]}}